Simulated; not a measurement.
{"material": "amorphous Ge₂₀S₄₂Te₃₈", "nominal_atomic_percent": {"Ge": 20.0, "S": 42.0, "Te": 38.0}, "how_its_cells_were_made": "A learned potential (a NEP) cooled 6 melts of about 100 atoms (starting temperature 1200 K) at 0.7 K/ps, under 0.3 GPa, and another, PET-MAD, annealed them. VASP, in r²SCAN+rVV10 without spin, then relaxed each glass's atoms and volume at 0 K. The melts were cooled under a load, which was chosen to bring six trial glasses near their measured densities. So fast a quench leaves more disorder than a real glass has, and the composition may really crystallise or unmix.", "caution": "Some of these results are doubtful; see the notes after them.", "cells": 6, "density": {"method": "The volume that VASP's r²SCAN+rVV10 gave after the learned potential's quench.", "known_error": "It was about 4% under the measured density in 32 chalcogenide glasses and films.", "g_per_cm3": 4.04}, "thermal_conductivity": {"method": "Calculated by the harmonic theory of Allen and Feldman, in r²SCAN+rVV10 without spin, by our plane-wave PAW DFT code. That relaxed each cell's atoms again at its volume, to 0.003 eV/Å, and found its force constants by perturbation theory, at 300 eV and Γ. They were interpolated to 4×4×4 wavevectors, with the long-ranged forces of the Born charges. Those forces are left out in cells 2 and 4, where the filled and empty levels at that k-point, which may be a defect's, lie within 0.5 eV, and the levels there are smeared by 0.05 eV. A mode's diffusivity sums its couplings to the others by the heat flux, and we gave that sum's delta function a Gaussian's standard deviation of 0.44 to 0.46 meV, which is four spacings of the lower half of the modes. The modes have Bose–Einstein statistics, and the structure is frozen at every temperature. Anharmonicity, the long free paths of sound waves, any electrons' heat and a film's interfaces are left out.", "known_error": "It usually reads low, and it failed its check on changes. For about 35 chalcogenide glasses and films at room temperature, it gave a median of about 0.75 of the measured value, and 0.6 to 1.15 for eight in ten. Most bulk selenides read about 0.7, as did Ge₂Sb₂Te₅, the best-measured film, while one laboratory's films and two Te-rich glasses mostly read high. It followed the changes among bulk Ge–Ga–Se glasses, but among like tellurides it did worse than assuming none. Other temperatures are unchecked, and many such glasses soften or crystallise below 600 K.", "numerical_tests": "In tests on about ten chalcogenide cells, another k-point moved the value at 300 K by up to 4%, and the recommended 500 eV by about 1% at most. Leaving out the Born charges' forces lowered it by 2 to 6%. VASP's force constants, with our own sum, gave 7% more in one cell. Twice the atoms moved GeSe₂'s by −1 ± 3%.", "at_300_k_w_per_m_k": 0.142, "its_standard_error_over_the_cells": 0.005, "by_cell_at_300_k_w_per_m_k": {"1": 0.136, "2": 0.14, "3": 0.129, "4": 0.136, "5": 0.163, "6": 0.148}, "thermal_diffusivity_at_300_k_mm2_per_s": 0.117, "by_temperature_w_per_m_k": {"100 K": 0.123, "150 K": 0.133, "200 K": 0.138, "250 K": 0.14, "300 K": 0.142, "400 K": 0.144, "500 K": 0.145, "600 K": 0.145}}, "minimum_thermal_conductivity": {"method": "Cahill and Pohl's formula, for comparison, with the speeds of sound from Voigt's averages of VASP's r²SCAN+rVV10 elastic constants. For those a learned potential proposed how the ions follow a strain.", "known_error": "It reads high. For about 35 chalcogenides, the value at 300 K was a median 1.3 times the measured one, and 1.1 to 2.1 for eight in ten. Such cells' Young's moduli average about 14% under the measured ones, so the speeds are probably a little low.", "longitudinal_and_transverse_speeds_km_per_s": [2.27, 1.27], "at_300_k_w_per_m_k": 0.26, "at_high_temperature_w_per_m_k": 0.27}, "thermodynamics": {"method": "Our harmonic sums over the same r²SCAN+rVV10 modes of our DFT code, at constant volume.", "known_error": "They weren't checked against measurements. They leave out anharmonicity, expansion, the glass transition and the configurational entropy.", "heat_capacity_j_per_g_k": {"100 K": 0.206, "150 K": 0.25, "200 K": 0.275, "250 K": 0.29, "300 K": 0.3, "400 K": 0.311, "500 K": 0.316, "600 K": 0.319}, "vibrational_entropy_at_300_k_j_per_k_and_mole_of_atoms": 38.8, "zero_point_energy_mev_per_atom": 32.5}, "vibrations": {"method": "Our sums over the same harmonic r²SCAN+rVV10 modes and Allen–Feldman diffusivities of our DFT code, with the cells pooled. A participation ratio is 1 where all atoms share a mode's energy equally.", "known_error": "They weren't checked against measurements. In four cells of various glasses, VASP's wavenumbers agreed within about 5 cm⁻¹ (root mean square). So small a cell describes the lowest band poorly, and overstates a localised mode's participation ratio.", "columns": ["per cent of the modes", "their mean diffusivity in mm²/s", "per cent of the conductivity at 300 K", "their mean participation ratio at Γ", "per cent of the infrared intensity at Γ, by the Born charges of cells 1, 3, 5 and 6"], "by_wavenumber_per_cm": {"0 to 50": [16.5, 0.276, 42.3, 0.32, 1.6], "50 to 100": [21.9, 0.158, 31.8, 0.35, 4.7], "100 to 150": [15.9, 0.086, 12.4, 0.27, 7.1], "150 to 200": [14.9, 0.048, 6.3, 0.18, 6.9], "200 to 250": [3.3, 0.023, 0.6, 0.09, 3.1], "250 to 300": [0.9, 0.004, 0.0, 0.02, 3.2], "300 to 350": [8.5, 0.026, 1.7, 0.1, 25.3], "350 to 400": [11.4, 0.046, 3.8, 0.18, 35.4], "400 to 450": [6.5, 0.025, 1.1, 0.13, 12.7], "450 to 500": [0.2, 0.0, 0.0, 0.03, 0.0]}}, "dielectric_response": {"method": "Perturbation theory in r²SCAN+rVV10 by our DFT code, on one shifted k-point, with the ions' part from the harmonic modes at Γ. One soft mode can dominate that part in a cell, so these are medians over cells 1, 3, 5 and 6.", "known_error": "These weren't checked against measurements, and defect levels in a quenched cell's gap can inflate them. In 99 chalcogenide cells the electronic constant was a median 6% above that of a method in VASP, and the static one 9%. In cells 1 and 5, the program warned that the k-points may be too few for this response.", "electronic_dielectric_constant": 8.15, "static_dielectric_constant": 13.3, "mean_born_charges_e": {"Ge": 2.7, "S": -1.5, "Te": 0.22}}, "notes_on_the_results": {"caution": ["Some or all of this glass's cells have partly unmixed, into domains about as wide as a cell. So the values can depend on the cell's size, and needn't be a uniform glass's. "]}, "run_times": ["r²SCAN+rVV10 relaxation, perturbation theory with a field and Allen–Feldman sums in our DFT code, 4 runs (100 atoms): 804 to 913 s each on 16 vCPUs (AMD EPYC, Intel Xeon).", "r²SCAN+rVV10 relaxation, perturbation theory and Allen–Feldman sums in our DFT code, 2 runs (100 atoms): 655 to 737 s each on 16 vCPUs (AMD EPYC)."]}